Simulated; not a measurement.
{"material": "amorphous Ge₄₄Sb₁₉Se₃₇", "family": "selector and phase-change alloys", "design": {"base": "Ge", "second": "Sb", "second_percent": 19, "third": "Se", "third_percent": 37, "fourth": null, "fourth_percent": 0}, "nominal_atomic_percent": {"Ge": 44.0, "Sb": 19.0, "Se": 37.0}, "method": "One cell of this glass, which learned potentials quenched from the melt and DFT then relaxed. One cell's values scatter about the glass's. The melts were cooled under a load, which was chosen to bring six trial glasses near their measured densities. So fast a quench leaves more disorder than a real glass has, and the composition may really crystallise or unmix. VASP then calculated the cells in r²SCAN+rVV10 at one k-point, without spin. A cell counts as relaxed if no force is over 0.15 eV/Å. A learned potential proposes how the ions follow a strain or a field, and directions in which it slides are pinned. That can leave one cell's modulus a fifth too high. The moduli are Voigt's averages, an upper bound. Neighbours are counted within 0.4 Å of the sum of their covalent radii but not across four-membered rings, and their means are over the atoms. The mean bond length averages each kind of bond's median. The formation energy is from the elements' crystals and molecules, whose runs had their own cutoff and k-meshes, with no correction. The electrons' responses are plain r²SCAN's. The spectrum is of independent electrons on a finer mesh, with the empty bands raised by HSE06's shift. Tauc's line is fitted where α is 100,000 to 400,000 per cm. The index is at 1550 nm, from that spectrum alone. The index leaves out the defects' absorption, below the Tauc gap or under 0.25 eV in r²SCAN. A nearly gapless cell's index can be a fifth from the others'.", "check_against_measurements": {"summary": "Against measurements on chalcogenide films and glasses, this method's mean error, and its root-mean-square error in a change, were: density 3% low and 4% (32 cases, and 1 with no value); Young's modulus 14% low and 20% (32 cases); index 7% high and 11% (18 cases); dielectric constant κ 4% high and 24% (8 cases, and 2 with no value); Tauc gap 22% low and 29% (27 cases). Over amorphous materials of all sorts, they were 1% high and 2% for 50 bond lengths, and 1% high and 13% for 53 coordination numbers. Between like materials the Tauc gap did no better than predicting no change. There were too few cases to judge dielectric constant κ. No formation energy or thermal conductivity was compared.", "properties": {"density": {"bar": "met", "least_change_taken_as_resolved": "10%"}, "Young's modulus": {"bar": "missed, with an error in a change of 20%, against a bar of 13% and 44% for predicting no change", "least_change_taken_as_resolved": "22%"}, "refractive index": {"bar": "missed, with an error in a change of 11%, against a bar of 3.5% and 22% for predicting no change", "least_change_taken_as_resolved": "13%"}, "mean bond length": {"bar": "missed, with an error in a change of 2.7% among films, against a bar of 2% and 22% for predicting no change", "least_change_taken_as_resolved": "4%"}, "mean coordination number": {"bar": "missed, with an error in a change of 13% (15% among films), against a bar of 10% and 69% for predicting no change", "least_change_taken_as_resolved": "17%"}}, "failed": {"Tauc gap, between like materials": "an error in a change of 29%, against a bar of 9% and 24% for predicting no change"}}, "atoms_in_the_cell": {"Ge": 45, "Sb": 20, "Se": 38}, "density_g_per_cm3": 5.275, "youngs_modulus_gpa": 34.939, "mean_coordination": 3.107, "mean_bond_length_angstrom": 2.581, "formation_energy_ev_per_atom": -0.029, "bulk_modulus_gpa": 24.677, "shear_modulus_gpa": 13.821, "failures": [], "structure_from_the_learned_potential": {"cubic_cell_side_angstrom": 14.009, "positions_angstrom": {"Ge": [[8.363, 7.098, 5.482], [9.73, 3.36, 5.434], [11.355, 13.602, 12.31], [3.257, 7.28, 7.812], [5.421, 6.589, 0.637], [11.846, 1.364, 8.061], [11.909, 13.585, 9.821], [8.909, 0.934, 12.114], [8.246, 11.375, 13.071], [13.974, 10.21, 2.867], [9.988, 12.846, 1.466], [1.579, 11.943, 12.334], [11.874, 14.002, 6.007], [3.091, 0.332, 0.908], [6.728, 5.578, 10.711], [11.757, 8.35, 13.286], [8.001, 9.659, 5.407], [2.066, 11.452, 3.318], [3.557, 3.828, 12.364], [11.377, 1.816, 4.399], [8.261, 13.139, 10.195], [9.38, 5.559, 13.507], [13.896, 13.82, 12.817], [13.871, 12.128, 9.201], [8.298, 9.219, 9.651], [1.47, 8.754, 0.171], [10.39, 1.23, 2.226], [2.289, 8.256, 4.645], [0.373, 13.293, 3.018], [0.456, 1.53, 10.918], [8.284, 0.39, 6.894], [7.414, 3.679, 4.32], [2.167, 12.7, 10.104], [0.617, 0.755, 1.017], [13.57, 2.915, 4.296], [5.716, 7.57, 7.996], [3.042, 1.76, 4.188], [9.732, 6.487, 1.842], [0.84, 0.891, 4.794], [2.077, 10.662, 5.729], [1.351, 6.667, 1.658], [6.182, 11.102, 2.361], [6.953, 0.574, 3.111], [10.053, 3.128, 13.055], [5.207, 0.482, 11.842]], "Sb": [[13.807, 3.254, 8.322], [4.748, 3.941, 9.861], [13.654, 11.921, 6.525], [4.373, 13.623, 3.159], [13.041, 9.857, 10.618], [7.661, 9.384, 0.752], [6.829, 5.356, 6.964], [12.201, 5.117, 9.899], [8.872, 5.265, 9.044], [10.849, 5.773, 5.516], [13.226, 8.136, 8.25], [3.573, 10.052, 1.413], [0.527, 3.432, 1.83], [1.751, 9.426, 8.255], [1.722, 9.316, 11.564], [9.775, 12.316, 6.27], [1.968, 0.546, 7.187], [13.737, 5.001, 5.976], [0.338, 6.012, 11.678], [3.949, 12.449, 6.564]], "Se": [[12.894, 6.154, 13.829], [3.474, 2.534, 6.415], [5.444, 8.826, 13.476], [6.978, 5.194, 13.124], [10.141, 11.974, 8.949], [7.878, 13.629, 13.974], [7.726, 6.439, 3.123], [2.688, 5.64, 9.434], [13.989, 7.888, 3.689], [6.817, 11.444, 11.159], [3.329, 5.967, 13.418], [2.846, 6.182, 5.74], [4.533, 2.019, 13.796], [11.21, 5.03, 3.028], [3.595, 7.621, 2.689], [9.7, 7.588, 8.304], [6.074, 7.893, 10.371], [12.342, 11.97, 3.388], [8.24, 2.478, 2.151], [10.52, 11.255, 12.351], [5.813, 9.738, 4.319], [10.775, 8.592, 1.629], [11.601, 2.943, 11.211], [6.698, 13.745, 8.484], [9.54, 2.329, 7.766], [13.661, 10.269, 0.532], [11.721, 2.444, 0.663], [6.888, 2.203, 11.173], [12.107, 9.809, 6.558], [6.735, 9.757, 7.591], [1.136, 3.454, 12.382], [2.999, 3.617, 2.704], [3.601, 12.363, 13.599], [8.381, 12.627, 3.419], [9.842, 7.249, 11.959], [4.035, 11.656, 9.059], [6.674, 1.382, 5.423], [2.913, 0.98, 10.312]]}}, "structure_relaxed_by_dft": {"cubic_cell_side_angstrom": 13.993, "positions_angstrom": {"Ge": [[8.396, 7.11, 5.602], [9.834, 3.448, 5.492], [11.29, 13.599, 12.272], [3.144, 7.147, 7.903], [5.51, 6.335, 0.77], [11.769, 1.352, 8.06], [11.742, 13.537, 9.768], [9.048, 1.099, 12.009], [8.103, 11.572, 13.083], [13.756, 10.113, 3.076], [10.059, 12.872, 1.522], [1.518, 11.956, 12.276], [11.8, 13.969, 6.005], [3.15, 0.236, 0.843], [6.757, 5.444, 10.786], [11.847, 8.301, 13.301], [7.866, 9.658, 5.752], [2.102, 11.496, 3.345], [3.589, 3.759, 12.32], [11.409, 1.858, 4.428], [8.115, 13.19, 10.04], [9.399, 5.536, 13.648], [13.856, 13.837, 12.761], [13.731, 12.138, 9.153], [8.118, 9.216, 9.874], [1.377, 8.808, 0.208], [10.441, 1.293, 2.248], [2.406, 8.139, 4.551], [0.315, 13.235, 2.917], [0.478, 1.597, 10.84], [8.162, 0.387, 6.729], [7.591, 3.776, 4.258], [2.05, 12.736, 10.043], [0.714, 0.727, 0.955], [13.617, 2.919, 4.295], [5.575, 7.483, 8.22], [3.064, 1.736, 4.178], [9.728, 6.545, 1.952], [0.845, 0.848, 4.725], [2.133, 10.491, 5.683], [1.3, 6.536, 1.424], [6.177, 11.18, 2.503], [6.851, 0.721, 2.769], [10.16, 3.171, 13.186], [5.28, 0.443, 11.823]], "Sb": [[13.759, 3.227, 8.266], [4.832, 3.778, 9.823], [13.637, 11.963, 6.455], [4.235, 13.422, 3.195], [12.874, 9.865, 10.584], [7.71, 9.545, 0.854], [6.675, 5.363, 7.012], [12.214, 5.121, 9.86], [8.803, 5.242, 9.007], [11.038, 5.851, 5.602], [13.027, 8.203, 8.138], [3.521, 9.984, 1.438], [0.682, 3.399, 1.854], [1.655, 9.336, 8.181], [1.608, 9.266, 11.529], [9.694, 12.311, 6.112], [1.95, 0.473, 7.139], [13.904, 4.964, 5.956], [0.511, 6.043, 11.519], [3.941, 12.311, 6.585]], "Se": [[13.046, 6.098, 13.781], [3.499, 2.442, 6.432], [5.616, 8.626, 13.644], [7.04, 4.929, 13.164], [10.058, 11.913, 8.794], [7.751, 13.873, 13.809], [7.683, 6.798, 3.149], [2.465, 5.33, 9.278], [0.177, 7.553, 3.618], [6.683, 11.481, 11.157], [3.435, 5.919, 13.328], [3.241, 6.215, 5.717], [4.603, 2.009, 13.808], [11.184, 5.027, 3.124], [3.695, 7.568, 2.598], [9.561, 7.624, 8.417], [6.014, 7.768, 10.601], [12.107, 12.246, 3.208], [8.411, 2.665, 2.053], [10.403, 11.291, 12.39], [5.807, 9.867, 4.483], [10.98, 8.537, 1.682], [11.694, 3.022, 11.285], [6.524, 13.565, 8.197], [9.446, 2.284, 7.766], [13.623, 10.373, 0.652], [11.883, 2.525, 0.768], [6.851, 2.185, 10.823], [12.06, 9.846, 6.359], [6.492, 9.723, 7.835], [1.143, 3.463, 12.386], [3.16, 3.637, 2.758], [3.65, 12.305, 13.441], [8.261, 12.722, 3.371], [9.872, 7.215, 12.082], [3.949, 11.633, 9.151], [6.708, 1.543, 5.208], [2.911, 1.009, 10.26]]}}, "run_times": ["melt and quench on a learned NEP in LAMMPS, and an anneal on PET-MAD-S 1.6, 6 runs (97 to 103 atoms): 822 to 1,546 s each on 4 vCPUs (AMD EPYC, Intel Xeon).", "r²SCAN+rVV10 relaxation in VASP, 6 runs (97 to 103 atoms): 530 to 1,042 s each on 16 vCPUs (AMD EPYC, Intel Xeon).", "r²SCAN response to a field in VASP, with no result, 3 runs: 70 to 5,368 s each on 16 vCPUs (AMD EPYC, Intel Xeon).", "r²SCAN+rVV10 elastic constants in VASP, 5 runs (97 to 103 atoms): 840 to 1,307 s each on 16 vCPUs (AMD EPYC, Intel Xeon).", "HSE06 levels in VASP, 4 runs (97 to 103 atoms): 206 to 257 s each on 16 vCPUs (AMD EPYC).", "r²SCAN optical spectrum in VASP, 4 runs (97 to 103 atoms): 292 to 614 s each on 16 vCPUs (AMD EPYC, Intel Xeon).", "r²SCAN response to a field in VASP (103 atoms): 1,457 s on 16 vCPUs (Intel Xeon).", "r²SCAN+rVV10 force constants in VASP (103 atoms): 703 s on 16 vCPUs (AMD EPYC).", "r²SCAN+rVV10 elastic constants in VASP, with no result: 267 s on 16 vCPUs (AMD EPYC)."]}